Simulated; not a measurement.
{"formula": "Cs2CuSb", "space_group": "Cmcm", "property": "Mössbauer parameters", "of": {"nucleus": "121Sb"}, "method": {"name": "r²SCAN+rVV10", "program": "dft", "known_error": "In our tests its isomer shifts missed 16 measured ones by 0.5 mm/s on average, and its quadrupole couplings missed 83 measured ones of various elements, three of them Sb's, by 10% in the median."}, "notes": ["The parameters are for atoms at rest. Velocities are for the γ ray of 37.13 keV. The coupling is eQVzz, for the ground level's tabulated quadrupole moment Q of −543 mb (Stone, IAEA, INDC(NDS)-0833, 2021).", "The isomer shift is against InSb, from the density at the nucleus by a straight line that is fitted to the measured shifts of 16 sites. In our tests that line put InSb itself at +0.47 mm/s, and not at zero. How well it ranks similar crystals hasn't been tested.", "Spin–orbit coupling is left out, which can move the gradients at and beside Sb. In our tests it moved some heavy elements' by next to nothing, and Bi's in Bi₂Se₃ by over half.", "The remaining notes are on the crystal's structure and ground state.", "The gap in r²SCAN+rVV10 is typically 20 to 30% too narrow, by our tests."], "values": {"sites": {"Sb": {"isomer_shift_mm_per_s": 1.27, "quadrupole_coupling_mm_per_s": 1.05, "Vzz_1e21_V_per_m2": -2.39, "asymmetry": 0.47, "Vzz_axis": "along a"}}}, "structure": {"cell": {"a": 11.65, "b": 7.783, "c": 6.886}, "sites": [["Cs", "8g", 0.1646, 0.3262, 0.25], ["Cu", "4a", 0, 0, 0], ["Sb", "4c", 0, 0.7696, 0.25]], "relaxed_in": "r²SCAN+rVV10", "starting_structure": "a calculated one, made by putting other elements into a structure from the Materials Project or the Crystallography Open Database and relaxing it with the learned potential PET-OMat"}, "ground_state": {"method": "r²SCAN+rVV10", "program": "dft", "energy_above_hull_meV_per_atom": 44, "magnetic_order": "none"}, "notes_on_the_results": {"notes": ["By Löwdin's projections, Sb's valence shell holds 1.60 s and 4.04 p electrons, of which the p orbital along the axis of Vzz holds 1.39 electrons, and the two across it 1.33 each on average. These counts move charge from anions to cations, so they compare only between sites with like neighbours, and to about 0.03 electron. In our tests an imbalance of under 0.2 electron followed the gradient poorly. In a few test crystals an s electron was worth about −19 mm/s of shift, and a p electron +1."]}, "run_times": {"this_property": ["r²SCAN+rVV10 single point with electric field gradients (8 atoms, 128 k-points): 36 s on 4 vCPUs (Intel Xeon).", "r²SCAN+rVV10 single point (8 atoms, 128 k-points): 37 s on 4 vCPUs (Intel Xeon).", "Together these used 4.9 vCPU-minutes."]}}